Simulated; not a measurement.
{"formula": "SrZn3Ga2", "space_group": "C2/m", "property": "electric field gradients and quadrupole couplings", "method": {"name": "r²SCAN", "program": "dft", "known_error": "In our tests on 74 crystals, 83 quadrupole couplings of various elements lay typically 10% from the measured ones, and within 25% four times in five, though small ones can be far off."}, "notes": ["The gradients are for atoms at rest. Vzz is the tensor's principal value of largest size. A coupling is the size of eQVzz/h, for the isotope's tabulated quadrupole moment Q (Stone, IAEA, INDC(NDS)-0833, 2021). A site's number counts its element's sites in the structure's order."], "caution": "Some of these results are doubtful; see the notes after them.", "values": {"sites": {"Sr": {"Vzz_1e21_V_per_m2": 0.45, "asymmetry": 0.7, "isotope": "87Sr", "quadrupole_coupling_size_MHz": 3.34, "highest_NQR_line_MHz": 0.534}, "Zn1": {"Vzz_1e21_V_per_m2": 3.12, "asymmetry": 0.75, "isotope": "67Zn", "quadrupole_coupling_size_MHz": 9.2, "highest_NQR_line_MHz": 2.54}, "Zn2": {"Vzz_1e21_V_per_m2": 2.12, "asymmetry": 0.19, "isotope": "67Zn", "quadrupole_coupling_size_MHz": 6.25, "highest_NQR_line_MHz": 1.86}, "Zn3": {"Vzz_1e21_V_per_m2": 4.96, "asymmetry": 0.75, "isotope": "67Zn", "quadrupole_coupling_size_MHz": 14.6, "highest_NQR_line_MHz": 4.04}, "Ga1": {"Vzz_1e21_V_per_m2": 1.49, "asymmetry": 0.82, "Vzz_axis": "at 34° to its shortest bond (to Zn)", "isotope": "69Ga", "quadrupole_coupling_size_MHz": 6.16, "highest_NQR_line_MHz": 3.4}, "Ga2": {"Vzz_1e21_V_per_m2": -1.38, "asymmetry": 0.3, "Vzz_axis": "at 74° to its shortest bond (to Ga)", "isotope": "69Ga", "quadrupole_coupling_size_MHz": 5.72, "highest_NQR_line_MHz": 2.9}}}, "structure": {"cell": {"a": 15.846, "b": 4.178, "c": 7.746, "beta": 113.9}, "sites": [["Sr", "4i", 0.1523, 0, 0.0748], ["Zn", "4i", 0.0322, 0, 0.3691], ["Zn", "4i", 0.3163, 0, 0.5539], ["Zn", "4i", 0.4072, 0, 0.3317], ["Ga", "4i", 0.1889, 0, 0.6768], ["Ga", "4i", 0.4788, 0, 0.8242]], "relaxed_in": "r²SCAN", "starting_structure": "a calculated one from the Alexandria database"}, "ground_state": {"method": "r²SCAN", "program": "dft", "energy_above_hull_meV_per_atom": 68, "magnetic_order": "none"}, "notes_on_the_results": {"notes": ["At Ga1, a coarser mesh of k-points changes the gradient by 7%.", "At Ga2, a coarser mesh of k-points changes the gradient by 8%.", "By Löwdin's projections, Ga1's p orbital along the axis of Vzz holds 1.03 electrons, and the two across it 1.06 each on average; Ga2's p orbital along the axis of Vzz holds 1.03 electrons, and the two across it 0.96 each on average. These counts move charge from anions to cations, so they compare only between sites with like neighbours, and to about 0.03 electron. In our tests an imbalance of under 0.2 electron followed the gradient poorly.", "At Sr, Zn1, Zn2 and Zn3, a coarser mesh of k-points may change the gradient by up to a quarter, or by 0.04 × 10²¹ V/m² where it is small.", "Where the asymmetry is near 1, Vzz's sign and axis say little."]}, "run_times": {"this_property": ["r²SCAN single point with electric field gradients, 2 runs (12 atoms): 16 s (432 k-points) and 30 s (972 k-points) on 16 vCPUs (AMD EPYC).", "r²SCAN single point (12 atoms, 432 k-points): 21 s on 16 vCPUs (AMD EPYC).", "Together these used 18 vCPU-minutes."]}}